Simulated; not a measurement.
{"formula": "BPO4", "space_group": "I-4", "property": "the electronic and static permittivities, Born charges and optical vibrations at Γ", "method": {"name": "the dielectric response, starting from the crystal as relaxed in LDA", "program": "our DFT code", "run_in": "LDA", "as_run": ["Our DFT code calculated the response to a field and the vibrations at Γ by perturbation theory in LDA, for the relaxed crystal."], "by_quantity": ["birefringence: LDA, of the electrons alone, at long wavelengths; in size", "refractive index: LDA, of the electrons alone, at long wavelengths"], "in_general": "Perturbation theory gives the electronic permittivity and, except in most magnets, the Born charges. Where it can't take the ground state's functional, another stands in. Harmonic vibrations give the ions' part. Against measurements, r²SCAN's electronic permittivity was typically 5% off (HSE06's 2%), at worst 31% high or 66% low, and the top frequency 3%. Across 120 crystals, r²SCAN's static permittivity was typically 4% off below 20, and 21% above. Our DFT code gives the electrons' response and force constants. A repeat uses VASP. Our own scripts take slopes where runs give only forces or Berry phases, impose symmetry and sum rules, find the modes, and apply Gonze and Lee's formulas."}, "notes": ["Our DFT code calculated the response to a field and the vibrations at Γ by perturbation theory in LDA, for the relaxed crystal."], "values": {"electronic_permittivity": 2.66, "static_permittivity": 4.9, "refractive_index": 1.632, "birefringence": 0.007, "lowest_optical_vibration_at_Γ_in_cm⁻¹": 233, "highest_vibration_at_Γ_without_the_longitudinal_shift_in_cm⁻¹": 1119, "highest_vibration_at_Γ_with_the_longitudinal_shift_in_cm⁻¹": 1275}, "structure": {"cell": {"a": 4.312, "c": 6.623}, "sites": [["B", "2a", 0, 0, 0], ["P", "2c", 0, 0.5, 0.25], ["O", "8g", 0.1419, 0.2403, 0.1229]], "relaxed_in": "LDA", "starting_structure": "a measured one from the Crystallography Open Database"}, "notes_on_the_results": {"notes": ["Electronic permittivity ε∞, with the ions held: 2.66 in the plane of a and b and 2.68 along c, with a mean of 2.66. Well below the gap and above the vibrations, the mean gives a refractive index of 1.632, and the birefringence is 0.007, with the higher index for a field along c.", "Born charges in e, as means over directions: B +2.72, P +3.76, O −1.62 (principal values −2.83, −1.08 and −0.95).", "Static permittivity, with the ions free and the cell held: 4.70 in the plane of a and b and 5.15 along c, with a mean of 4.85. Of the 2.19 that the ions add to the mean, 0.47 comes from the vibration at 1077 cm⁻¹ (kinetic energy 70% O and 29% P), 0.41 from that at 602 cm⁻¹ (57% O, 30% P and 13% B) and 0.39 from that at 946 cm⁻¹ (75% B, 15% O and 10% P). The lowest vibration that adds 0.1 or more is at 523 cm⁻¹ (69% O and 29% P), and adds 0.35. The polar vibrations' mean frequency, weighted by what each adds and taken over inverse squares, is 742 cm⁻¹. That leaves out those under 523 cm⁻¹, which together add only 0.09.", "Optical vibrations at Γ, without the longitudinal shift, in cm⁻¹: 233* (×2), 446, 485, 523*, 589*, 602* (×2), 935*, 946* (×2), 1054*, 1077* (×2), 1119. Those marked * are infrared-active. The lowest one's kinetic energy is 98% O, and the highest one's 100% O. With the field that a long polar wave brings, the highest frequency in any direction is 1275 cm⁻¹, and that vibration's kinetic energy is 56% O, 23% P and 21% B."]}, "run_times": {"this_calculation": ["Our DFT code, LDA DFPT Γ-point phonons, permittivity and Born charges with their ground state (6 atoms, 144 k-points): 22 s on 4 vCPUs (AMD EPYC)."]}}